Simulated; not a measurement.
{"formula": "Sc6Sn2O", "space_group": "P-3m1", "property": "a calculation that gave no result", "of": {"calculation": "magnetocrystalline anisotropy", "settings": {"functional": "r2SCAN", "self-consistent": false}}, "method": {"name": "magnetocrystalline anisotropy, for the crystal as relaxed in r²SCAN", "program": "dft"}, "notes": ["The remaining notes are on the crystal's structure and ground state.", "r²SCAN can give a metal moments that are too large, or that the real one lacks, and can choose the wrong order."], "caution": "The crystal's structure or ground state is in some doubt; see the notes after the results.", "structure": {"cell": {"a": 6.312, "c": 5.197}, "sites": [["Sc", "6i", 0.1662, 0.8338, 0.2519], ["Sn", "2d", "1/3", "2/3", 0.7468], ["O", "1a", 0, 0, 0]], "relaxed_in": "r²SCAN", "starting_structure": "a calculated one from the Alexandria database"}, "ground_state": {"method": "r²SCAN", "program": "dft", "energy_above_hull_meV_per_atom": 6, "magnetic_order": "ferromagnetic", "kind_of_order_is_decided_in_this_method": false}, "notes_on_the_results": {"notes": ["The anisotropy is not settled, since the spins' response to spin–orbit coupling could not be solved.", "The remaining notes are on the crystal's structure and ground state.", "The magnetic order is undecided, since the lowest states are too close to rank with confidence."]}, "run_times": {"this_calculation": ["r²SCAN single point with force-theorem magnetic anisotropy, stopped by an error (9 atoms, 243 k-points, spin-polarised): 19 s on 16 vCPUs (AMD EPYC)."]}}